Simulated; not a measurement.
{"formula": "HgCd3Te4", "space_group": "P-43m", "property": "electric field gradients and quadrupole couplings", "method": {"name": "r²SCAN+rVV10", "program": "dft", "known_error": "In our tests on 74 crystals, 83 quadrupole couplings of various elements lay typically 10% from the measured ones, and within 25% four times in five, though small ones can be far off."}, "notes": ["The gradients are for atoms at rest. Vzz is the tensor's principal value of largest size.", "Spin–orbit coupling is left out, which can move the gradients at and beside Hg and Te. In our tests it moved some heavy elements' by next to nothing, and Bi's in Bi₂Se₃ by over half.", "The remaining notes are on the crystal's structure and ground state.", "The ground state's two gaps alone don't show whether spin–orbit coupling has inverted the bands.", "Without spin–orbit coupling, a narrow gap in r²SCAN+rVV10 of a compound of Sb, Te, Hg or Tl can be too wide as well as too narrow.", "With spin–orbit coupling a gap in r²SCAN+rVV10 is usually too narrow, unless the bands are inverted, so it needn't be nearer the real one than the gap without."], "structure": {"cell": {"a": 6.519}, "sites": [["Hg", "1a", 0, 0, 0], ["Cd", "3c", 0, 0.5, 0.5], ["Te", "4e", 0.2506, 0.2506, 0.2506]], "relaxed_in": "r²SCAN+rVV10", "starting_structure": "an ordered model of a disordered alloy, made by putting other elements into a structure from the Materials Project or the Crystallography Open Database and relaxing it with the learned potential PET-OMat"}, "values": {"sites": {"Hg": {"Vzz_1e21_V_per_m2": 0.0}, "Cd": {"Vzz_1e21_V_per_m2": -0.186, "asymmetry": 0.0, "Vzz_axis": "along ⟨100⟩"}, "Te": {"Vzz_1e21_V_per_m2": 7.66, "asymmetry": 0.0}}}, "ground_state": {"method": "r²SCAN+rVV10", "program": "dft", "energy_above_hull_meV_per_atom": 4, "magnetic_order": "none"}, "notes_on_the_results": {"notes": ["Among the atoms of Cd, Vzz lies along 3 different directions."]}, "run_times": {"this_property": ["r²SCAN+rVV10 single point with electric field gradients (8 atoms, 128 k-points): 11 s on 4 vCPUs (AMD EPYC)."]}}